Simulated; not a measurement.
{"formula": "KCuF6", "space_group": "C2/m", "property": "spin–orbit splittings at the band edges", "method": {"name": "r²SCAN with spin–orbit coupling", "program": "dft", "known_error": "In our tests on 11 semiconductors with no atom heavier than tellurium, r²SCAN's split-off energies were typically 5% under the measured ones (in Carrier and Wei, arXiv:cond-mat/0403409), while its gaps are usually too narrow, and its spin splittings have had only one test against measurement (Sakano et al., arXiv:1205.3005)."}, "notes": ["The bands, and so the gap, were made self-consistent with spin–orbit coupling, with no atom moved.", "The crystal has an inversion, which with time reversal keeps every level twofold, so no band's spins are split.", "Coordinates of k are in the reciprocal axes of the conventional cell.", "The remaining notes are on the crystal's structure and ground state.", "In our tests on oxides and fluorides of Cu or Ag that is beyond divalent, the gap in r²SCAN was typically 45 to 65% narrower than HSE06's, which may itself be too wide."], "structure": {"cell": {"a": 9.057, "b": 5.275, "c": 5.67, "beta": 123.37}, "sites": [["K", "2a", 0, 0, 0], ["Cu", "2d", 0, 0.5, 0.5], ["F", "4i", 0.3872, 0, 0.6726], ["F", "8j", 0.1443, 0.2654, 0.7344]], "relaxed_in": "r²SCAN", "starting_structure": "a calculated one from the Alexandria database"}, "values": {"r²SCAN_gap_without_the_coupling_eV": 0.99, "r²SCAN_gap_with_the_coupling_eV": 0.99, "valence_top_at": "zone-boundary point k = (0, 0, 0.5)", "conduction_bottom_at": "zone-boundary point k = (0.5, 0.5, −0.5)", "valence_spin_splitting_meV": 0, "valence_spin_splitting_coefficient_α_eV_Å": 0, "conduction_spin_splitting_meV": 0, "conduction_spin_splitting_coefficient_α_eV_Å": 0}, "ground_state": {"method": "r²SCAN", "program": "dft", "energy_above_hull_meV_per_atom": 45, "magnetic_order": "none"}, "notes_on_the_results": {"notes": ["Without the coupling, neither edge is a threefold level that lies clear of the other bands, so no split-off energy is given."]}, "run_times": {"this_property": ["r²SCAN+SOC single point with band energies (8 atoms, 84 k-points, with a search for the band edges over many further k-points): 18 s on 16 vCPUs (Intel Xeon)."]}}